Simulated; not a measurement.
{"formula": "AgZn3(CO3)4", "space_group": "C2", "property": "altermagnetism and spin splitting", "method": {"name": "r²SCAN", "program": "dft", "known_error": "Its classing of a given order agreed with a second analysis for all 137 antiferromagnets in our tests, so it is as sure as the calculated order and structure."}, "notes": ["These values belong to the calculated collinear order, which may well not be the real one, and another order would have others.", "The remaining notes are on the crystal's structure and ground state.", "r²SCAN can choose the wrong magnetic order, or give one to a crystal that really has none."], "caution": "The crystal's structure or ground state is in some doubt; see the notes after the results.", "values": {"is_altermagnet": false, "largest_spin_moment_within_a_sphere_μB": 0.39}, "structure": {"cell": {"a": 7.544, "b": 9.538, "c": 6.074, "beta": 111.56}, "sites": [["Ag", "2a", 0, 0, 0], ["Zn", "2a", 0, 0.4287, 0], ["Zn", "4c", 0.2295, 0.737, 0.5351], ["C", "2b", 0, 0.0052, 0.5], ["C", "2b", 0, 0.4671, 0.5], ["C", "4c", 0.2295, 0.6998, 0.0417], ["O", "2b", 0, 0.6017, 0.5], ["O", "2b", 0, 0.8721, 0.5], ["O", "4c", 0.0673, 0.3997, 0.3649], ["O", "4c", 0.0803, 0.0729, 0.3785], ["O", "4c", 0.1774, 0.766, 0.1881], ["O", "4c", 0.2035, 0.265, 0.0952], ["O", "4c", 0.2189, 0.5636, 0.0276]], "relaxed_in": "r²SCAN", "starting_structure": "a calculated one from the Alexandria database"}, "ground_state": {"method": "r²SCAN", "program": "dft", "energy_above_hull_meV_per_atom": 35, "magnetic_order": "antiferromagnetic", "kind_of_order_is_decided_in_this_method": false}, "notes_on_the_results": {"notes": ["In the calculated order, spins are opposed in 1/3 of the Ag–Ag pairs at 6.08 Å and in 2/3 at 7.55 Å. The real crystal's pattern can be another.", "It isn't an altermagnet, since a translation takes one spin's atoms to the other's, which makes the two spins' bands the same at every k-point. None of the orders that were searched is one.", "The remaining notes are on the crystal's structure and ground state.", "The crystal's relaxation began in space group R32 with 20 atoms in the primitive cell, and didn't keep that symmetry.", "The magnetic order is undecided, since the states that were compared may fill their orbitals differently.", "Against the structure on which the magnetic orders were first compared, the lowest one's relaxation shifts atoms by up to 0.25 Å.", "Without a U, the gap in r²SCAN of a compound with moments on an open d shell can be several times too narrow."]}}